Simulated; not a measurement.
{"property": "capture of carriers at a defect's level", "host": "α-quartz SiO₂", "formula": "SiO2", "space_group": "P3_221", "defect": "B on a site of Si next to Mg on a site of Si", "symbol": "B_Si–Mg_Si", "level": "(-2/-3)", "method": "Every value is calculated by DFT, and not measured, in our plane-wave PAW DFT code. Each is under its method's name: the screened hybrid HSE06; DD-r²SCAN, which is r²SCAN with a share of 1/ε∞ = 0.417 of unscreened exact exchange; the middle-range hybrid HISS; or plain r²SCAN, whose gap is too narrow. The cell has 144 sites, on r²SCAN's lattice, with one mean-value k-point and smooth cutoffs centred on 510 eV (HSE06 and HISS) and 540 eV (DD-r²SCAN and r²SCAN). Each charge's start came from a search of many sites, shapes and spins in r²SCAN and HSE06, on an earlier build. HSE06 relaxed those starts. To find two states that a downhill path joins, one charge's structure is then given the other charge and relaxed. Each method relaxed both states at those spins, and followed each along the line through the minima, with closed shells kept unpolarised. Lower electronic states were searched for at both minima's structures, and not at the other points. The points take a looser SCF tolerance than the default, which moved a test's energy by under 0.2 meV. Where the carrier leaves its orbital on the defect, the difference of the two curves is extended as a straight line. Levels have Kumagai and Oba's correction (Phys. Rev. B 89, 195205), and count from that method's own band edges. The ions beyond the cell are added, as a second vibration that a point charge displaces, to the relaxation energies, Huang–Rhys factors, light, barriers and cross-sections. Cross-sections follow Alkauskas, Yan and Van de Walle (Phys. Rev. B 90, 075202), on each method's anharmonic curves. All take HSE06's electron–phonon coupling with the bands within 26 meV of the edge, uncorrected for the cell's charge, and a point charge's Sommerfeld factor at HSE06's harmonic mean mass. That analysis is by our own code. There is no spin–orbit coupling, dispersion term, vibrational entropy or narrowing of the gap by vibrations.", "lab_check": {"result": "This kind missed most of the marks that were set before it was compared with measurements. Only its levels passed. The figures are HSE06's, mostly for Si, Ge and GaN, and no gate oxide or silicon nitride was checked.", "levels": "Passed in HSE06 and DD-r²SCAN, and missed in the other two. 55 of 57 were found, and missed by 0.13 eV on average (10% of the gap), and by up to 0.67. DD-r²SCAN's missed by 0.13, HISS's by 0.18 and r²SCAN's by 0.28. Differences within a host missed by 0.14 eV, which is 90% of their mean size, though those over 0.2 eV had the right sign in 93% of pairs. The only three in oxides (Ga₂O₃ and ZnO) were all about 0.4 eV too shallow (34 to 71% of their depth). HSE06's gaps of GaN and AlN are 8% too narrow, and the other hybrids' 5 to 16% too wide. Oxides' gaps may be further off.", "relaxation_energies": "Missed. 20 were too large by 0.17 eV on average (53% of the measured mean), as an offset and not a factor, and the other hybrids' were larger still. In GaN about 0.07 eV of that comes from how the measured ones are defined. Changes within a host were good to 28%, and those over 0.1 eV had the right sign in 96% of pairs. Ten phonon energies were 37% too low, largely as they leave out the ions beyond the cell.", "light": "Missed. All 16 energies were too low, by 0.45 eV on average (17%; DD-r²SCAN's missed by 12% and HISS's by 11%) and by up to 1.3 in ZnO, though changes over 0.2 eV within a host all had the right sign. Ten widths in GaN were within 11% on average, but their order was unreliable.", "cross_sections": "Missed badly. 30 of 44 got a value. The 16 that release under three times their relaxation energy were off by a median factor of 10, and by up to 10⁵. The other 14 were off by a median factor of about 6,000, and by up to 10¹⁰ or more, nearly all too low, as were all 7 at attractive centres.", "barriers": "Missed. The cross-sections' own had a value for only 11, which missed by 0.02 eV on average, or as much as their size. Of the 16 classical barriers on the curves, 8 were under 0.1 eV, and the rest were 0.12 to 2.3 eV. So a high barrier or a small cross-section here doesn't show that the real capture is slow."}, "known_error": "A random sample, of 69 levels of 25 defects, was repeated in HSE06 in a cell about twice as large, at one k-point. In gaps over 2 eV the levels moved by 0.3% of the gap on average, the relaxation energies by 1.5% of their mean and the barriers by 5% of theirs. In narrower gaps those were 1.3%, 7% and 27%, the last mostly in a few cases. Cross-sections typically moved under twofold, but at worst by over 10⁵ (in Ge). By the later, fuller set of those repeats, about one in nine distances between the minima, and one in seven Huang–Rhys factors, moved by 10% or more. Searching 26 crossings in all coordinates changed their barriers by about 20% of their mean, and lowered 5 by over 0.1 eV. In a small cell, VASP's HSE06 repeated 172 sums of the two relaxation energies to 0.3% of their mean in the wider gaps, and to 0.5% in the narrower. In one more it ended in another electronic state, and was 55% higher. A barrier that rests on an extended curve is rough. Searching 61 defects again, with three times the random moves, found a lower state at 7 of their 183 stable charges (4%).", "definitions": "Q is the mass-weighted distance along the straight line from the higher charge's minimum (x = 0) to the lower's (x = 1). A charge's relaxation energy is its energy at the other's structure above its own minimum. Its phonon energy is from the cell's curvature along Q about that minimum, and its Huang–Rhys factor counts the phonons in its relaxation. A barrier on the curves is the least classical energy at which the two states meet, with the carrier at its band's edge. Tunnelling or a crossing off the line can make a real activation energy far lower, and a repulsive centre's field adds to it. Marcus's is (released − λ)²/4λ, for the mean relaxation energy λ, where the two are within twofold. A capture is inverted if it releases more than the final charge's relaxation energy. Light's energies are vertical ones, between the level and that band's edge. They're given where they lie in the gap and both charges keep the carrier on the defect, and don't show that it glows. A width is at half height, for a Gaussian. It takes one vibration along the line for all those in the cell, and so is narrower than they would give wherever soft and stiff ones both take part. A cross-section is for direct capture by many phonons alone, into one final structure, and is the coefficient over √(3kT/m), with the density-of-states mass. It leaves out capture through excited or hydrogen-like states, other vibrations, Auger capture and light, so a real one can be far larger. The carrier is taken to be in its band, though many oxides trap holes by themselves. A host's atom between the sites, with an empty site beside it, has sometimes just swung aside by about 1 Å, with its bonds whole. A small v is a vacancy.", "notes_with_values_in_HSE06_unless_they_name_another_method": ["Some of these results are doubtful; see the notes after them."], "band_gap_eV": {"HSE06": 7.82, "DD-r²SCAN": 10.58, "HISS": 8.97, "r²SCAN": 6.61}, "level_above_valence_band_eV": {"HSE06": 5.39, "DD-r²SCAN": 7.4, "HISS": 6.18, "r²SCAN": 4.47}, "distance_between_the_minima_u½Å": {"HSE06": 2.51, "DD-r²SCAN": 2.47, "HISS": 2.56, "r²SCAN": 2.39}, "longest_move_of_an_atom_Å": {"HSE06": 0.29, "DD-r²SCAN": 0.26, "HISS": 0.28, "r²SCAN": 0.28}, "part_of_each_relaxation_energy_from_ions_beyond_the_cell_eV": 0.33, "states": [{"charge": -2, "net_spin_μB": 1, "structure_in_HSE06": "One B lies on a 4-fold site of Si, with 4 O at 1.45 to 1.47 Å. One Mg lies on a 4-fold site of Si, with 4 O at 1.87 to 2.01 Å. Those two atoms are 3.21 Å apart.", "relaxation_energy_eV": {"HSE06": 1.42, "DD-r²SCAN": 1.58, "HISS": 1.56, "r²SCAN": 1.17}, "phonon_energy_meV": {"HSE06": 37, "DD-r²SCAN": 40, "HISS": 38, "r²SCAN": 37}, "Huang_Rhys_factor": {"HSE06": 32.0, "DD-r²SCAN": 34.0, "HISS": 35.0, "r²SCAN": 25.0}}, {"charge": -3, "net_spin_μB": 0, "structure_in_HSE06": "One B lies on a 4-fold site of Si, with 4 O at 1.36 to 1.53 Å. One Mg lies 0.32 Å from a 4-fold site of Si, with 4 O at 1.87 to 1.93 Å. Those two atoms are 2.94 Å apart.", "relaxation_energy_eV": {"HSE06": 1.46, "DD-r²SCAN": 1.57, "HISS": 1.55, "r²SCAN": 1.36}, "phonon_energy_meV": {"HSE06": 40, "DD-r²SCAN": 43, "HISS": 41, "r²SCAN": 40}, "Huang_Rhys_factor": {"HSE06": 31.0, "DD-r²SCAN": 31.0, "HISS": 32.0, "r²SCAN": 28.0}}], "electron_capture": {"reaction": "B_Si–Mg_Si(-2) + e⁻ → B_Si–Mg_Si(-3)", "centre": "repulsive", "energy_released_eV": {"HSE06": 2.44, "DD-r²SCAN": 3.18, "HISS": 2.79, "r²SCAN": 2.13}, "Marcus's_barrier_eV": {"HSE06": 0.17, "DD-r²SCAN": 0.41, "HISS": 0.25, "r²SCAN": 0.15}, "emitted_light_eV": {"HSE06": 0.98, "DD-r²SCAN": 1.61, "HISS": 1.24, "r²SCAN": 0.78}, "its_width_at_0_K_eV": {"HSE06": 0.67, "DD-r²SCAN": 0.7, "HISS": 0.69}, "absorbed_light_that_frees_the_carrier_eV": {"HSE06": 3.85, "DD-r²SCAN": 4.77, "HISS": 4.35, "r²SCAN": 3.3}, "doubts_on_the_cross_section": "A point charge overstates the repulsion of so heavy or weakly screened a carrier.", "direct_multiphonon_cross_section_at_300_K_cm²": {"HSE06": 1.9e-24, "DD-r²SCAN": "under 1e-24", "HISS": "under 1e-24", "r²SCAN": 5.8e-24}, "in_HSE06": {"coupling_eV_per_u½Å": 0.026, "coupling_taken_at": "B_Si–Mg_Si(-3)", "Sommerfeld_factor_at_300_K": 1.3e-08, "coefficient_at_300_K_cm³_per_s": 3.1e-17, "cross_section_cm²": {"150 K": "under 1e-24", "450 K": 4.5e-23}}}, "hole_capture": {"reaction": "B_Si–Mg_Si(-3) + h⁺ → B_Si–Mg_Si(-2)", "centre": "attractive", "energy_released_eV": {"HSE06": 5.39, "DD-r²SCAN": 7.4, "HISS": 6.18, "r²SCAN": 4.47}, "barrier_rests_on_an_extended_curve_in": "HSE06, DD-r²SCAN, HISS and r²SCAN", "barrier_on_the_curves_eV": {"HSE06": "over 2.5", "DD-r²SCAN": "over 2.5", "HISS": "over 2.5", "r²SCAN": "over 2.5"}, "Marcus's_barrier_eV": {"HSE06": "over 2.5", "DD-r²SCAN": "over 2.5", "HISS": "over 2.5", "r²SCAN": 2.04}, "emitted_light_eV": {"HSE06": 3.97, "DD-r²SCAN": 5.81, "HISS": 4.63, "r²SCAN": 3.31}, "its_width_at_0_K_eV": {"HSE06": 0.66, "DD-r²SCAN": 0.72, "HISS": 0.7, "r²SCAN": 0.58}, "absorbed_light_that_frees_the_carrier_eV": {"HSE06": 6.85, "DD-r²SCAN": 8.97, "HISS": 7.73, "r²SCAN": 5.83}, "no_cross_section": "No usable electron–phonon coupling was obtained."}, "agreement_between_methods": {"the_level_lies": {"in the gap's upper half": "HSE06, DD-r²SCAN, HISS and r²SCAN"}, "the_lower_barrier_on_the_curves_is": {"the electron's": "HSE06, DD-r²SCAN, HISS and r²SCAN"}, "the_electron's_capture_is": {"inverted": "HSE06, DD-r²SCAN, HISS and r²SCAN"}, "the_hole's_capture_is": {"inverted": "HSE06, DD-r²SCAN, HISS and r²SCAN"}, "range_of_λ_among_the_hybrids_as_percent_of_its_mean": 9}, "atoms_in_HSE06": {"orbital_that_takes_the_carrier": "By Löwdin's projections at x = 0.5 and one k-point, which can make like atoms differ, it has 80% on O4 (mostly p), 7% on O2 (mostly p) and 6% on O3 (mostly p), and 0% on the half of the atoms that is furthest from the defect.", "bonds_and_near_distances_that_change_most_Å_from_-2_to_-3": ["O4–Mg1 2.008 → 1.870", "O4–B1 1.472 → 1.356", "O2–B1 1.452 → 1.530", "O1–B1 1.445 → 1.522", "O3–B1 1.458 → 1.526", "O6–Mg1 1.873 → 1.929"], "columns": "atom | place at x = 0, in Å from the defect's middle | move to x = 1, in Å | moments at x = 0 and 1, in μB | Bader charges likewise", "nearest_atoms": ["B1 | -0.48 1.21 0.94 | -0.04 -0.02 -0.14 | 0.02 0.00 | 2.45 2.44", "Mg1 | 0.48 -1.21 -0.94 | -0.12 0.17 0.04 | 0.02 0.00 | 1.75 1.75", "O1 | 0.90 1.31 1.37 | 0.00 0.05 -0.03 | 0.00 0.00 | -1.65 -1.64", "O2 | -1.30 0.74 2.03 | 0.01 -0.04 -0.02 | 0.05 0.00 | -1.62 -1.65", "O3 | -0.91 2.46 0.32 | -0.12 0.14 0.18 | 0.05 0.00 | -1.62 -1.64", "O4 | -0.68 0.21 -0.12 | 0.04 0.21 -0.19 | 0.83 0.00 | -0.92 -1.66", "O5 | 1.57 -1.79 0.47 | -0.02 0.03 -0.06 | 0.00 0.00 | -1.65 -1.65", "O6 | 1.49 -0.59 -2.38 | 0.01 -0.07 -0.02 | 0.01 0.00 | -1.66 -1.66", "O7 | -0.69 -2.54 -1.59 | 0.00 0.02 0.03 | 0.00 0.00 | -1.66 -1.65"]}, "curves_in_HSE06": {"columns": "x | Q in u½Å | the cell's energy in eV above its own minimum, of B_Si–Mg_Si(-2) | of B_Si–Mg_Si(-3). Brackets mark a point that the curve leaves out, as one charge's electrons are changing their state there or before it, and a dash one that wasn't obtained.", "points": ["-1.64 | -4.13 | 2.589 | 6.593", "-1.19 | -2.98 | 1.390 | 4.748", "-0.76 | -1.92 | 0.590 | 3.234", "-0.36 | -0.91 | 0.134 | 2.009", "0.00 | 0.00 | 0.000 | 1.128", "0.25 | 0.63 | 0.067 | 0.650", "0.50 | 1.26 | 0.271 | 0.295", "0.75 | 1.88 | 0.612 | 0.075", "1.00 | 2.51 | 1.084 | 0.000", "1.34 | 3.37 | 1.872 | 0.145", "1.69 | 4.26 | (2.730) | 0.601", "2.06 | 5.17 | – | 1.395", "2.45 | 6.15 | – | 2.587"]}, "host_crystal": {"primitive_cell_Å": ["4.9192 0.0000 0.0000", "-2.4596 4.2602 0.0000", "0.0000 0.0000 5.4160"], "supercell_matrix": [[-2, 1, 0], [-2, -3, 0], [2, 1, 2]], "nearest_image_Å": 13, "means_over_directions_in_r²SCAN": {"optical_permittivity": 2.4, "static_permittivity": 4.5, "mean_longitudinal_optical_phonon_meV": 124}, "masses_of_one_band_and_valley_in_HSE06": {"electron": {"density_of_states": 0.49, "harmonic_mean": 0.49}, "hole": {"density_of_states": 4.2, "harmonic_mean": 3.0}}}, "notes_on_the_results": {"notes_with_values_in_HSE06_unless_they_name_another_method": ["This B_Si–Mg_Si(-3) lies 0.19 eV above the lowest that was found at that charge, and so is metastable. The level between the two charges' lowest states is at 5.19 eV from the valence band's edge.", "In the search for starts this pair at -3 lay above its separated parts at every Fermi level, so there it isn't bound, and would last only while they can't move.", "In HSE06, DD-r²SCAN, HISS and r²SCAN the charge correction of B_Si–Mg_Si(-3) is large or fits poorly, so the level is less sure.", "A level that involves a strongly relaxed state can depend on the cell. "]}, "run_times": ["HSE06 relaxation and search for lower electronic states in our DFT code, 4 runs (144 atoms): 17 to 37 s each on one H100.", "HSE06 in our DFT code: both charges' relaxations, the points of both curves, and the searches for lower electronic states (144 atoms): 148 s on one H100.", "HSE06 relaxation of the perfect supercell, and band edges in the primitive cell, in our DFT code (144 atoms): 15 s on one H200.", "HSE06 electron–phonon couplings with the band edges in our DFT code (144 atoms): 121 s on one H100.", "DD-r²SCAN in our DFT code: both charges' relaxations, the points of both curves, and the searches for lower electronic states (144 atoms): 261 s on one H100.", "DD-r²SCAN relaxation of the perfect supercell, and band edges in the primitive cell, in our DFT code (144 atoms): 14 s on one H200.", "HISS in our DFT code: both charges' relaxations, the points of both curves, and the searches for lower electronic states (144 atoms): 188 s on one H100.", "HISS relaxation of the perfect supercell, and band edges in the primitive cell, in our DFT code (144 atoms): 24 s on one H200.", "r²SCAN in our DFT code: both charges' relaxations, the points of both curves, and the searches for lower electronic states (144 atoms): 603 s on 32 vCPUs (AMD EPYC 9755).", "r²SCAN relaxation of the perfect supercell, and band edges in the primitive cell, in our DFT code (144 atoms): 10 s on 32 vCPUs (AMD EPYC)."]}